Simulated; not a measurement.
{"formula": "BaGa(PO4)2", "space_group": "C2/m", "property": "band gap", "method": {"name": "HSE06, without phonons or spin–orbit coupling", "program": "dft", "known_error": "In our tests HSE06 and r²SCAN disagreed on which magnets are half-metals, as on Co₂MnSi and Co₂FeSi, and we have no test of one spin's gap against measurement."}, "notes": ["HSE06 exaggerates a metal's splitting of the spins, and can make a half-metal of one that really has no such gap, or no moments.", "The calculation keeps the crystal's symmetry, so it could miss a gap that needs orbitals or charges to order, or atoms to pair.", "The remaining notes are on the crystal's structure and ground state.", "r²SCAN can give a metal moments that are too large, or that the real one lacks, and can choose the wrong order."], "caution": "The crystal's structure or ground state is in some doubt; see the notes after the results.", "values": {"band_gap_eV": 0.0, "gap_of_one_spin_eV": 7.06, "sizes_of_the_largest_moments_within_atomic_spheres_μB": {"O": 0.26}}, "structure": {"cell": {"a": 8.073, "b": 5.167, "c": 7.777, "beta": 94.58}, "sites": [["Ba", "2a", 0, 0, 0], ["Ga", "2c", 0, 0, 0.5], ["P", "4i", 0.3749, 0, 0.7008], ["O", "4i", 0.2397, 0, 0.5498], ["O", "4i", 0.3142, 0, 0.881], ["O", "8j", 0.0171, 0.2563, 0.3168]], "relaxed_in": "r²SCAN", "starting_structure": "a calculated one from the Alexandria database"}, "ground_state": {"method": "r²SCAN", "program": "dft", "energy_above_hull_meV_per_atom": 83, "band_gap_eV": 0.0, "magnetic_order": "ferromagnetic", "kind_of_order_is_decided_in_this_method": false}, "notes_on_the_results": {"notes": ["It is a half-metal in HSE06: the majority spin has a gap of 7.06 eV, with the Fermi level about 0.4 eV above the gap's lower edge.", "In r²SCAN it is a half-metal too.", "The remaining notes are on the crystal's structure and ground state.", "The magnetic order is undecided, since the lowest states are too close to rank with confidence.", "The ground state's Fermi level lies about 0.4 eV below a gap of about 5.5 eV, with 1 hole between them for every 12 atoms. The crystal's carriers and moments are those of holes in its anions' p bands. A functional without exact exchange spreads such holes too far, and so can a hybrid on the same symmetric structure. A real crystal would probably trap them, on single anions or in bonds between two, and not be a magnetic metal."]}, "run_times": {"this_property": ["HSE06 single point with band energies (12 atoms, 108 k-points, bands at 8 k-points, spin-polarised): 43 s on 16 vCPUs (AMD EPYC)."]}}